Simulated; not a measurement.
{"material": "amorphous Y₀.₈Hf₀.₂O₁.₁₆N₀.₂₉ on GaN", "family": "amorphous insulators on GaN and silicon carbide", "design": {"channel": "GaN", "host": "Y", "guest": "Hf", "share": 0.2, "nitrogen": 0.2}, "what": "one periodic stack of amorphous Y₀.₈Hf₀.₂O₁.₁₆N₀.₂₉ and GaN(0001), with two interfaces", "formula": "Ga120Hf9Y34H18N134O57", "method": "Quenched from the melt with the learned potential PET-MAD, and partly relaxed in r²SCAN with the channel's inner planes held. The barriers use this stack's line-up, HSE06 edges for the channel, and dielectric-dependent PBE0 edges for the vibrating glass. The channel is two mirrored halves, whose backs are capped with hydrogen and face each other across a gap.", "check_against_measurements": {"summary": "Barriers for holes were compared with 18 photoemission values from three groups, mostly of simple oxides on GaN. A change of insulator within one group's values was 0.63 eV off, against 1.03 eV for predicting no change, but among the metal oxides alone it was hardly better than predicting no change. Barriers for electrons failed the same check (1.6 eV off, no better than no change), and oxynitrides, the interface's own dipole and the other properties are unchecked.", "properties": {"barrier for holes": {"bar": "missed, with an error in a change of 0.63 eV, where 0.5 was allowed and predicting no change gives 1.03", "least_change_taken_as_resolved": "0.65 eV"}}, "failed": {"barrier for electrons": "an error in a change of 1.63 eV, against a bar of 0.50 and 1.60 for predicting no change"}}, "known_limit": "Against 12 measured cases on GaN and SiC, ten of this method's conduction edges were within about 0.8 eV, as often high as low. MgO's was about 3 eV too low, and that of an oxide of Al and Ti 1.5 eV too high. So a change in the barrier for electrons between insulators was no better than predicting none.", "caveats": ["By our own rule, a cell is partly crystallised if its cations' strongest Bragg peak is over half a perfect crystal's. Glassy ones have 0.15 to 0.4 of it, and some lie between.", "The hybrid's gaps of these glasses can miss those of real films by about 2 eV either way. Silica's is 9.9 eV against a measured 8.9 (Afanas'ev and Stesmans, 2000), and MgO's barriers on GaN are 2.3 eV for holes and 0.1 for electrons, against a measured 1.2 and 2.8 (Supardan and colleagues, 2019)."], "quench_ps": 13.8, "partly_crystallised": false, "strongest_bragg_peak_of_the_cations": 0.381, "barriers_ev": {"electrons": 1.288, "holes": -0.187}, "r2scan_gap_at_one_k_point_ev": 1.349, "largest_force_left_ev_angstrom": 0.626, "structure_from_learned_potential": {"lattice_angstrom": [[9.567, 5.524, 0.0], [-9.567, 5.524, 0.0], [0.0, 0.0, 47.573]], "sites_fractional": [["Ga", 0.987, 0.4933, 0.5906], ["Ga", 0.1636, 0.8297, 0.5898], ["Ga", 0.9988, 0.006, 0.5897], ["Ga", 0.1615, 0.3396, 0.5906], ["Ga", 0.3334, 0.6704, 0.589], ["Ga", 0.3287, 0.1619, 0.588], ["Ga", 0.4921, 0.4951, 0.5925], ["Ga", 0.6646, 0.8341, 0.5931], ["Ga", 0.5001, 0.0037, 0.5786], ["Ga", 0.6602, 0.3409, 0.5894], ["Ga", 0.8275, 0.6676, 0.5914], ["Ga", 0.8233, 0.1687, 0.5894], ["N", 0.1606, 0.6614, 0.5771], ["N", 0.3274, 0.9947, 0.5744], ["N", 0.166, 0.172, 0.5768], ["N", 0.3328, 0.5037, 0.5767], ["N", 0.5022, 0.8362, 0.5756], ["N", 0.4914, 0.333, 0.5759], ["N", 0.6579, 0.6653, 0.5782], ["N", 0.8273, 0.0004, 0.5773], ["N", 0.6623, 0.175, 0.5744], ["N", 0.8281, 0.5035, 0.5759], ["N", 0.9997, 0.8369, 0.5771], ["N", 0.9911, 0.3309, 0.5759], ["Ga", 0.1654, 0.6653, 0.5356], ["Ga", 0.3297, 0.9991, 0.5332], ["Ga", 0.1661, 0.1678, 0.5354], ["Ga", 0.3339, 0.4997, 0.5357], ["Ga", 0.501, 0.8305, 0.534], ["Ga", 0.4993, 0.3344, 0.5352], ["Ga", 0.6652, 0.666, 0.5365], ["Ga", 0.8321, 0.9994, 0.5359], ["Ga", 0.6697, 0.1709, 0.5334], ["Ga", 0.8334, 0.5012, 0.5353], ["Ga", 0.9993, 0.8333, 0.5358], ["Ga", 0.9995, 0.3336, 0.5353], ["N", 0.0, 0.5, 0.5217], ["N", 0.1667, 0.8333, 0.5217], ["N", 0.0, 0.0, 0.5217], ["N", 0.1667, 0.3333, 0.5217], ["N", 0.3333, 0.6667, 0.5217], ["N", 0.3333, 0.1667, 0.5217], ["N", 0.5, 0.5, 0.5217], ["N", 0.6667, 0.8333, 0.5217], ["N", 0.5, 0.0, 0.5217], ["N", 0.6667, 0.3333, 0.5217], ["N", 0.8333, 0.6667, 0.5217], ["N", 0.8333, 0.1667, 0.5217], ["Ga", 0.0, 0.5, 0.4806], ["Ga", 0.1667, 0.8333, 0.4806], ["Ga", 0.0, 0.0, 0.4806], ["Ga", 0.1667, 0.3333, 0.4806], ["Ga", 0.3333, 0.6667, 0.4806], ["Ga", 0.3333, 0.1667, 0.4806], ["Ga", 0.5, 0.5, 0.4806], ["Ga", 0.6667, 0.8333, 0.4806], ["Ga", 0.5, 0.0, 0.4806], ["Ga", 0.6667, 0.3333, 0.4806], ["Ga", 0.8333, 0.6667, 0.4806], ["Ga", 0.8333, 0.1667, 0.4806], ["N", 0.1667, 0.6667, 0.4671], ["N", 0.3333, 1.0, 0.4671], ["N", 0.1667, 0.1667, 0.4671], ["N", 0.3333, 0.5, 0.4671], ["N", 0.5, 0.8333, 0.4671], ["N", 0.5, 0.3333, 0.4671], ["N", 0.6667, 0.6667, 0.4671], ["N", 0.8333, 1.0, 0.4671], ["N", 0.6667, 0.1667, 0.4671], ["N", 0.8333, 0.5, 0.4671], ["N", 0.0, 0.8333, 0.4671], ["N", 1.0, 0.3333, 0.4671], ["Ga", 0.1667, 0.6667, 0.426], ["Ga", 0.3333, 1.0, 0.426], ["Ga", 0.1667, 0.1667, 0.426], ["Ga", 0.3333, 0.5, 0.426], ["Ga", 0.5, 0.8333, 0.426], ["Ga", 0.5, 0.3333, 0.426], ["Ga", 0.6667, 0.6667, 0.426], ["Ga", 0.8333, 1.0, 0.426], ["Ga", 0.6667, 0.1667, 0.426], ["Ga", 0.8333, 0.5, 0.426], ["Ga", 0.0, 0.8333, 0.426], ["Ga", 1.0, 0.3333, 0.426], ["N", 0.0, 0.5, 0.4125], ["N", 0.1667, 0.8333, 0.4125], ["N", 0.0, 0.0, 0.4125], ["N", 0.1667, 0.3333, 0.4125], ["N", 0.3333, 0.6667, 0.4125], ["N", 0.3333, 0.1667, 0.4125], ["N", 0.5, 0.5, 0.4125], ["N", 0.6667, 0.8333, 0.4125], ["N", 0.5, 0.0, 0.4125], ["N", 0.6667, 0.3333, 0.4125], ["N", 0.8333, 0.6667, 0.4125], ["N", 0.8333, 0.1667, 0.4125], ["Ga", 0.0, 0.5, 0.3714], ["Ga", 0.1667, 0.8333, 0.3714], ["Ga", 0.0, 0.0, 0.3714], ["Ga", 0.1667, 0.3333, 0.3714], ["Ga", 0.3333, 0.6667, 0.3714], ["Ga", 0.3333, 0.1667, 0.3714], ["Ga", 0.5, 0.5, 0.3714], ["Ga", 0.6667, 0.8333, 0.3714], ["Ga", 0.5, 0.0, 0.3714], ["Ga", 0.6667, 0.3333, 0.3714], ["Ga", 0.8333, 0.6667, 0.3714], ["Ga", 0.8333, 0.1667, 0.3714], ["N", 0.1667, 0.6667, 0.358], ["N", 0.3333, 1.0, 0.358], ["N", 0.1667, 0.1667, 0.358], ["N", 0.3333, 0.5, 0.358], ["N", 0.5, 0.8333, 0.358], ["N", 0.5, 0.3333, 0.358], ["N", 0.6667, 0.6667, 0.358], ["N", 0.8333, 1.0, 0.358], ["N", 0.6667, 0.1667, 0.358], ["N", 0.8333, 0.5, 0.358], ["N", 0.0, 0.8333, 0.358], ["N", 1.0, 0.3333, 0.358], ["H", 0.3333, 1.0, 0.3365], ["H", 0.1667, 0.1667, 0.3365], ["H", 0.3333, 0.5, 0.3365], ["H", 0.5, 0.8333, 0.3365], ["H", 0.6667, 0.6667, 0.3365], ["H", 0.6667, 0.1667, 0.3365], ["H", 0.8333, 0.5, 0.3365], ["H", 0.0, 0.8333, 0.3365], ["H", 1.0, 0.3333, 0.3365], ["Ga", 0.0031, 0.5032, 0.0071], ["Ga", 0.1667, 0.8318, 0.9997], ["Ga", 0.0104, 0.0016, 0.999], ["Ga", 0.1781, 0.3443, 0.0003], ["Ga", 0.3413, 0.6696, 0.0], ["Ga", 0.3368, 0.1688, 0.0069], ["Ga", 0.5077, 0.5027, 0.9993], ["Ga", 0.6702, 0.8359, 0.9996], ["Ga", 0.5099, 0.0066, 0.9985], ["Ga", 0.6741, 0.3346, 0.9998], ["Ga", 0.8387, 0.6787, 0.9965], ["Ga", 0.8415, 0.1673, 0.9998], ["N", 0.1726, 0.6687, 0.014], ["N", 0.3372, 0.0003, 0.0126], ["N", 0.1715, 0.1731, 0.014], ["N", 0.3436, 0.5057, 0.0141], ["N", 0.5041, 0.8392, 0.0134], ["N", 0.5065, 0.3347, 0.0136], ["N", 0.6713, 0.6692, 0.0132], ["N", 0.8423, 0.0016, 0.0129], ["N", 0.6749, 0.1692, 0.0135], ["N", 0.8371, 0.5081, 0.0128], ["N", 0.0048, 0.8354, 0.0138], ["N", 0.0062, 0.3366, 0.0138], ["Ga", 0.1692, 0.6684, 0.0554], ["Ga", 0.3341, 0.9982, 0.0549], ["Ga", 0.1652, 0.1668, 0.0553], ["Ga", 0.3353, 0.5011, 0.0547], ["Ga", 0.5011, 0.8343, 0.0543], ["Ga", 0.5023, 0.3356, 0.0553], ["Ga", 0.6677, 0.6675, 0.054], ["Ga", 0.8343, 0.9995, 0.0541], ["Ga", 0.6676, 0.1665, 0.0544], ["Ga", 0.8323, 0.502, 0.0548], ["Ga", 0.9996, 0.833, 0.0543], ["Ga", 0.0003, 0.332, 0.0554], ["N", 0.0, 0.5, 0.068], ["N", 0.1667, 0.8333, 0.068], ["N", 0.0, 0.0, 0.068], ["N", 0.1667, 0.3333, 0.068], ["N", 0.3333, 0.6667, 0.068], ["N", 0.3333, 0.1667, 0.068], ["N", 0.5, 0.5, 0.068], ["N", 0.6667, 0.8333, 0.068], ["N", 0.5, 0.0, 0.068], ["N", 0.6667, 0.3333, 0.068], ["N", 0.8333, 0.6667, 0.068], ["N", 0.8333, 0.1667, 0.068], ["Ga", 0.0, 0.5, 0.1092], ["Ga", 0.1667, 0.8333, 0.1092], ["Ga", 0.0, 0.0, 0.1092], ["Ga", 0.1667, 0.3333, 0.1092], ["Ga", 0.3333, 0.6667, 0.1092], ["Ga", 0.3333, 0.1667, 0.1092], ["Ga", 0.5, 0.5, 0.1092], ["Ga", 0.6667, 0.8333, 0.1092], ["Ga", 0.5, 0.0, 0.1092], ["Ga", 0.6667, 0.3333, 0.1092], ["Ga", 0.8333, 0.6667, 0.1092], ["Ga", 0.8333, 0.1667, 0.1092], ["N", 0.1667, 0.6667, 0.1226], ["N", 0.3333, 1.0, 0.1226], ["N", 0.1667, 0.1667, 0.1226], ["N", 0.3333, 0.5, 0.1226], ["N", 0.5, 0.8333, 0.1226], ["N", 0.5, 0.3333, 0.1226], ["N", 0.6667, 0.6667, 0.1226], ["N", 0.8333, 1.0, 0.1226], ["N", 0.6667, 0.1667, 0.1226], ["N", 0.8333, 0.5, 0.1226], ["N", 0.0, 0.8333, 0.1226], ["N", 1.0, 0.3333, 0.1226], ["Ga", 0.1667, 0.6667, 0.1638], ["Ga", 0.3333, 1.0, 0.1638], ["Ga", 0.1667, 0.1667, 0.1638], ["Ga", 0.3333, 0.5, 0.1638], ["Ga", 0.5, 0.8333, 0.1638], ["Ga", 0.5, 0.3333, 0.1638], ["Ga", 0.6667, 0.6667, 0.1638], ["Ga", 0.8333, 1.0, 0.1638], ["Ga", 0.6667, 0.1667, 0.1638], ["Ga", 0.8333, 0.5, 0.1638], ["Ga", 0.0, 0.8333, 0.1638], ["Ga", 1.0, 0.3333, 0.1638], ["N", 0.0, 0.5, 0.1772], ["N", 0.1667, 0.8333, 0.1772], ["N", 0.0, 0.0, 0.1772], ["N", 0.1667, 0.3333, 0.1772], ["N", 0.3333, 0.6667, 0.1772], ["N", 0.3333, 0.1667, 0.1772], ["N", 0.5, 0.5, 0.1772], ["N", 0.6667, 0.8333, 0.1772], ["N", 0.5, 0.0, 0.1772], ["N", 0.6667, 0.3333, 0.1772], ["N", 0.8333, 0.6667, 0.1772], ["N", 0.8333, 0.1667, 0.1772], ["Ga", 0.0, 0.5, 0.2184], ["Ga", 0.1667, 0.8333, 0.2184], ["Ga", 0.0, 0.0, 0.2184], ["Ga", 0.1667, 0.3333, 0.2184], ["Ga", 0.3333, 0.6667, 0.2184], ["Ga", 0.3333, 0.1667, 0.2184], ["Ga", 0.5, 0.5, 0.2184], ["Ga", 0.6667, 0.8333, 0.2184], ["Ga", 0.5, 0.0, 0.2184], ["Ga", 0.6667, 0.3333, 0.2184], ["Ga", 0.8333, 0.6667, 0.2184], ["Ga", 0.8333, 0.1667, 0.2184], ["N", 0.1667, 0.6667, 0.2318], ["N", 0.3333, 1.0, 0.2318], ["N", 0.1667, 0.1667, 0.2318], ["N", 0.3333, 0.5, 0.2318], ["N", 0.5, 0.8333, 0.2318], ["N", 0.5, 0.3333, 0.2318], ["N", 0.6667, 0.6667, 0.2318], ["N", 0.8333, 1.0, 0.2318], ["N", 0.6667, 0.1667, 0.2318], ["N", 0.8333, 0.5, 0.2318], ["N", 0.0, 0.8333, 0.2318], ["N", 1.0, 0.3333, 0.2318], ["H", 0.3333, 1.0, 0.2533], ["H", 0.1667, 0.1667, 0.2533], ["H", 0.3333, 0.5, 0.2533], ["H", 0.5, 0.8333, 0.2533], ["H", 0.6667, 0.6667, 0.2533], ["H", 0.6667, 0.1667, 0.2533], ["H", 0.8333, 0.5, 0.2533], ["H", 0.0, 0.8333, 0.2533], ["H", 1.0, 0.3333, 0.2533], ["N", 0.2768, 0.5395, 0.6781], ["O", 0.0562, 0.5305, 0.8722], ["Hf", 0.0526, 0.1865, 0.7701], ["O", 0.5145, 0.4874, 0.9608], ["O", 0.1071, 0.1692, 0.8582], ["Y", 0.3843, 0.8289, 0.8012], ["O", 0.5446, 0.7145, 0.7198], ["Y", 0.4959, 0.0657, 0.7117], ["O", 0.8304, 0.5698, 0.7598], ["N", 0.7395, 0.3303, 0.8061], ["O", 0.375, 0.838, 0.8476], ["O", 0.3613, 0.7156, 0.6272], ["O", 0.2443, 0.3119, 0.7822], ["O", 0.9275, 0.2392, 0.6758], ["Hf", 0.9492, 0.6209, 0.7119], ["O", 0.3412, 0.6679, 0.9617], ["O", 0.6532, 0.8444, 0.6327], ["O", 0.0004, 0.0229, 0.6283], ["N", 0.073, 0.5503, 0.7279], ["O", 0.3701, 0.52, 0.8587], ["Y", 0.3508, 0.1843, 0.7721], ["O", 0.8654, 0.1766, 0.9614], ["Y", 0.3731, 0.5209, 0.9351], ["O", 0.5367, 0.497, 0.7662], ["N", 0.6037, 0.0289, 0.7989], ["Y", 0.8382, 0.0327, 0.6509], ["Hf", 0.8493, 0.4244, 0.8739], ["N", 0.3301, 0.6424, 0.7658], ["Y", 0.1468, 0.3837, 0.8728], ["Y", 0.0998, 0.5442, 0.7737], ["N", 0.9321, 0.9423, 0.909], ["Y", 0.354, 0.488, 0.8117], ["O", 0.231, 0.9248, 0.9105], ["O", 0.1958, 0.3609, 0.9623], ["O", 0.8294, 0.6934, 0.6287], ["Hf", 0.4543, 0.2747, 0.6513], ["O", 0.108, 0.4263, 0.8203], ["Y", 0.4137, 0.9548, 0.6458], ["O", 0.5638, 0.2438, 0.7535], ["O", 0.7377, 0.8683, 0.8551], ["Y", 0.9212, 0.3019, 0.7198], ["Y", 0.4993, 0.7531, 0.8677], ["Y", 0.1855, 0.7621, 0.876], ["O", 0.7054, 0.1207, 0.7305], ["O", 0.7352, 0.3627, 0.9079], ["Y", 0.0462, 0.1854, 0.9381], ["Y", 0.1569, 0.6171, 0.6499], ["O", 0.1053, 0.9049, 0.8581], ["Hf", 0.0213, 0.8371, 0.9342], ["Hf", 0.697, 0.1881, 0.7707], ["O", 0.9601, 0.4821, 0.629], ["N", 0.6088, 0.6347, 0.9046], ["Y", 0.7813, 0.322, 0.6553], ["Y", 0.8711, 0.7663, 0.8669], ["Y", 0.7128, 0.5174, 0.8047], ["Y", 0.708, 0.1803, 0.9354], ["O", 0.6601, 0.8393, 0.9618], ["Y", 0.7397, 0.8943, 0.8078], ["Y", 0.9918, 0.7961, 0.7735], ["Y", 0.479, 0.6489, 0.6546], ["Y", 0.9993, 0.8359, 0.6498], ["Y", 0.5525, 0.1619, 0.8331], ["O", 0.5054, 0.4156, 0.8235], ["Y", 0.6486, 0.4481, 0.7326], ["N", 0.9221, 0.285, 0.7707], ["O", 0.3177, 0.0729, 0.7317], ["Y", 0.8557, 0.0752, 0.8765], ["O", 0.0638, 0.1993, 0.7274], ["O", 0.0609, 0.0156, 0.9615], ["O", 0.1839, 0.8301, 0.629], ["N", 0.0988, 0.0307, 0.7737], ["O", 0.7562, 0.5269, 0.8553], ["O", 0.1604, 0.8118, 0.9615], ["Hf", 0.5303, 0.6746, 0.7625], ["N", 0.5218, 0.7162, 0.8082], ["O", 0.2835, 0.2171, 0.6783], ["O", 0.3493, 0.1235, 0.6253], ["O", 0.692, 0.3385, 0.9619], ["O", 0.941, 0.1114, 0.8108], ["O", 0.9955, 0.8209, 0.727], ["O", 0.9269, 0.9471, 0.6839], ["O", 0.8802, 0.7835, 0.8153], ["O", 0.6713, 0.966, 0.9063], ["O", 0.7462, 0.8231, 0.7634], ["O", 0.3381, 0.7116, 0.9018], ["Y", 0.5176, 0.4384, 0.869], ["O", 0.8054, 0.4107, 0.7029], ["Y", 0.2325, 0.1059, 0.8875], ["Y", 0.1341, 0.0512, 0.7136], ["N", 0.8027, 0.2361, 0.8556], ["O", 0.4669, 0.4678, 0.6327], ["O", 0.748, 0.62, 0.7037], ["O", 0.7692, 0.1548, 0.6266], ["O", 0.5174, 0.0252, 0.9595], ["Y", 0.1599, 0.3177, 0.6679], ["Hf", 0.7247, 0.8302, 0.9249], ["Hf", 0.9049, 0.2799, 0.8165], ["O", 0.2609, 0.3183, 0.9067], ["O", 0.6417, 0.3532, 0.6273], ["O", 0.0401, 0.6927, 0.6762], ["O", 0.9678, 0.2595, 0.9039], ["N", 0.3894, 0.8643, 0.686], ["N", 0.8475, 0.7062, 0.957], ["Y", 0.3481, 0.842, 0.9384], ["O", 0.1469, 0.7467, 0.7904], ["Y", 0.1134, 0.0349, 0.8228], ["O", 0.3444, 0.089, 0.8117], ["Y", 0.7816, 0.8148, 0.7173], ["Y", 0.6995, 0.5114, 0.9358], ["Y", 0.3122, 0.672, 0.7151], ["O", 0.9569, 0.69, 0.9011], ["N", 0.5411, 0.1761, 0.6717], ["O", 0.4431, 0.2147, 0.8707], ["O", 0.1556, 0.3792, 0.627]]}, "structure_after_r2scan": {"lattice_angstrom": [[9.567, 5.524, 0.0], [-9.567, 5.524, 0.0], [0.0, 0.0, 47.573]], "sites_fractional": [["Ga", 0.9919, 0.4931, 0.5901], ["Ga", 0.1579, 0.8277, 0.5906], ["Ga", 0.9983, 0.9995, 0.59], ["Ga", 0.1614, 0.3291, 0.5939], ["Ga", 0.3321, 0.6712, 0.5901], ["Ga", 0.3274, 0.1633, 0.5897], ["Ga", 0.4941, 0.4984, 0.5908], ["Ga", 0.6661, 0.8332, 0.594], ["Ga", 0.5021, 0.0024, 0.5801], ["Ga", 0.6625, 0.34, 0.5888], ["Ga", 0.8261, 0.664, 0.5902], ["Ga", 0.8261, 0.168, 0.5894], ["N", 0.1616, 0.6637, 0.577], ["N", 0.3286, 0.9949, 0.5763], ["N", 0.1644, 0.166, 0.5768], ["N", 0.3268, 0.5003, 0.5779], ["N", 0.5025, 0.8343, 0.5761], ["N", 0.4922, 0.332, 0.5759], ["N", 0.6589, 0.6666, 0.5771], ["N", 0.8282, 0.9991, 0.5774], ["N", 0.6638, 0.1735, 0.5745], ["N", 0.8311, 0.501, 0.5755], ["N", 0.9968, 0.8322, 0.5762], ["N", 0.997, 0.3295, 0.5767], ["Ga", 0.1657, 0.6659, 0.5358], ["Ga", 0.3299, 0.9993, 0.5344], ["Ga", 0.166, 0.1674, 0.5359], ["Ga", 0.3318, 0.4987, 0.5364], ["Ga", 0.501, 0.8306, 0.5346], ["Ga", 0.4988, 0.3335, 0.5353], ["Ga", 0.6656, 0.6668, 0.5361], ["Ga", 0.8323, 0.9993, 0.5361], ["Ga", 0.6692, 0.1702, 0.5337], ["Ga", 0.8339, 0.501, 0.5352], ["Ga", 0.9993, 0.8332, 0.5355], ["Ga", 0.0009, 0.3333, 0.5359], ["N", 0.0, 0.5, 0.5217], ["N", 0.1667, 0.8333, 0.5217], ["N", 0.0, 0.0, 0.5217], ["N", 0.1667, 0.3333, 0.5217], ["N", 0.3333, 0.6667, 0.5217], ["N", 0.3333, 0.1667, 0.5217], ["N", 0.5, 0.5, 0.5217], ["N", 0.6667, 0.8333, 0.5217], ["N", 0.5, 0.0, 0.5217], ["N", 0.6667, 0.3333, 0.5217], ["N", 0.8333, 0.6667, 0.5217], ["N", 0.8333, 0.1667, 0.5217], ["Ga", 0.0, 0.5, 0.4806], ["Ga", 0.1667, 0.8333, 0.4806], ["Ga", 0.0, 0.0, 0.4806], ["Ga", 0.1667, 0.3333, 0.4806], ["Ga", 0.3333, 0.6667, 0.4806], ["Ga", 0.3333, 0.1667, 0.4806], ["Ga", 0.5, 0.5, 0.4806], ["Ga", 0.6667, 0.8333, 0.4806], ["Ga", 0.5, 0.0, 0.4806], ["Ga", 0.6667, 0.3333, 0.4806], ["Ga", 0.8333, 0.6667, 0.4806], ["Ga", 0.8333, 0.1667, 0.4806], ["N", 0.1667, 0.6667, 0.4671], ["N", 0.3333, 1.0, 0.4671], ["N", 0.1667, 0.1667, 0.4671], ["N", 0.3333, 0.5, 0.4671], ["N", 0.5, 0.8333, 0.4671], ["N", 0.5, 0.3333, 0.4671], ["N", 0.6667, 0.6667, 0.4671], ["N", 0.8333, 1.0, 0.4671], ["N", 0.6667, 0.1667, 0.4671], ["N", 0.8333, 0.5, 0.4671], ["N", 0.0, 0.8333, 0.4671], ["N", 1.0, 0.3333, 0.4671], ["Ga", 0.1667, 0.6667, 0.426], ["Ga", 0.3333, 1.0, 0.426], ["Ga", 0.1667, 0.1667, 0.426], ["Ga", 0.3333, 0.5, 0.426], ["Ga", 0.5, 0.8333, 0.426], ["Ga", 0.5, 0.3333, 0.426], ["Ga", 0.6667, 0.6667, 0.426], ["Ga", 0.8333, 1.0, 0.426], ["Ga", 0.6667, 0.1667, 0.426], ["Ga", 0.8333, 0.5, 0.426], ["Ga", 0.0, 0.8333, 0.426], ["Ga", 1.0, 0.3333, 0.426], ["N", 0.0, 0.5, 0.4125], ["N", 0.1667, 0.8333, 0.4125], ["N", 0.0, 0.0, 0.4125], ["N", 0.1667, 0.3333, 0.4125], ["N", 0.3333, 0.6667, 0.4125], ["N", 0.3333, 0.1667, 0.4125], ["N", 0.5, 0.5, 0.4125], ["N", 0.6667, 0.8333, 0.4125], ["N", 0.5, 0.0, 0.4125], ["N", 0.6667, 0.3333, 0.4125], ["N", 0.8333, 0.6667, 0.4125], ["N", 0.8333, 0.1667, 0.4125], ["Ga", 0.0, 0.5, 0.3714], ["Ga", 0.1667, 0.8333, 0.3714], ["Ga", 0.0, 0.0, 0.3714], ["Ga", 0.1667, 0.3333, 0.3714], ["Ga", 0.3333, 0.6667, 0.3714], ["Ga", 0.3333, 0.1667, 0.3714], ["Ga", 0.5, 0.5, 0.3714], ["Ga", 0.6667, 0.8333, 0.3714], ["Ga", 0.5, 0.0, 0.3714], ["Ga", 0.6667, 0.3333, 0.3714], ["Ga", 0.8333, 0.6667, 0.3714], ["Ga", 0.8333, 0.1667, 0.3714], ["N", 0.1667, 0.6667, 0.358], ["N", 0.3333, 1.0, 0.358], ["N", 0.1667, 0.1667, 0.358], ["N", 0.3333, 0.5, 0.358], ["N", 0.5, 0.8333, 0.358], ["N", 0.5, 0.3333, 0.358], ["N", 0.6667, 0.6667, 0.358], ["N", 0.8333, 1.0, 0.358], ["N", 0.6667, 0.1667, 0.358], ["N", 0.8333, 0.5, 0.358], ["N", 0.0, 0.8333, 0.358], ["N", 1.0, 0.3333, 0.358], ["H", 0.3333, 1.0, 0.3365], ["H", 0.1667, 0.1667, 0.3365], ["H", 0.3333, 0.5, 0.3365], ["H", 0.5, 0.8333, 0.3365], ["H", 0.6667, 0.6667, 0.3365], ["H", 0.6667, 0.1667, 0.3365], ["H", 0.8333, 0.5, 0.3365], ["H", 0.0, 0.8333, 0.3365], ["H", 1.0, 0.3333, 0.3365], ["Ga", 0.0021, 0.5011, 0.0067], ["Ga", 0.1638, 0.8287, 0.999], ["Ga", 0.0071, 0.9971, 0.9992], ["Ga", 0.1756, 0.3415, 0.0004], ["Ga", 0.3402, 0.6675, 0.9987], ["Ga", 0.3352, 0.1665, 0.0061], ["Ga", 0.506, 0.4998, 0.9983], ["Ga", 0.6681, 0.8327, 0.9997], ["Ga", 0.5083, 0.0047, 0.9973], ["Ga", 0.6735, 0.3322, 0.998], ["Ga", 0.8348, 0.6734, 0.9959], ["Ga", 0.838, 0.164, 0.0003], ["N", 0.1721, 0.6666, 0.0136], ["N", 0.3352, 0.9978, 0.0122], ["N", 0.1696, 0.17, 0.0139], ["N", 0.3426, 0.504, 0.0136], ["N", 0.5021, 0.8373, 0.013], ["N", 0.5059, 0.3323, 0.0129], ["N", 0.6686, 0.6656, 0.0131], ["N", 0.8398, 0.998, 0.0132], ["N", 0.672, 0.1673, 0.0132], ["N", 0.8353, 0.5041, 0.0126], ["N", 0.0019, 0.831, 0.0137], ["N", 0.0044, 0.3344, 0.014], ["Ga", 0.1693, 0.6682, 0.0549], ["Ga", 0.334, 0.998, 0.0544], ["Ga", 0.1652, 0.1666, 0.0551], ["Ga", 0.3355, 0.5014, 0.0542], ["Ga", 0.5006, 0.8342, 0.0538], ["Ga", 0.5024, 0.3353, 0.0546], ["Ga", 0.6673, 0.6667, 0.0537], ["Ga", 0.8339, 0.9988, 0.0541], ["Ga", 0.6668, 0.1664, 0.0539], ["Ga", 0.8318, 0.5015, 0.0543], ["Ga", 0.9993, 0.8323, 0.0541], ["Ga", 0.0002, 0.332, 0.0552], ["N", 0.0, 0.5, 0.068], ["N", 0.1667, 0.8333, 0.068], ["N", 0.0, 0.0, 0.068], ["N", 0.1667, 0.3333, 0.068], ["N", 0.3333, 0.6667, 0.068], ["N", 0.3333, 0.1667, 0.068], ["N", 0.5, 0.5, 0.068], ["N", 0.6667, 0.8333, 0.068], ["N", 0.5, 0.0, 0.068], ["N", 0.6667, 0.3333, 0.068], ["N", 0.8333, 0.6667, 0.068], ["N", 0.8333, 0.1667, 0.068], ["Ga", 0.0, 0.5, 0.1092], ["Ga", 0.1667, 0.8333, 0.1092], ["Ga", 0.0, 0.0, 0.1092], ["Ga", 0.1667, 0.3333, 0.1092], ["Ga", 0.3333, 0.6667, 0.1092], ["Ga", 0.3333, 0.1667, 0.1092], ["Ga", 0.5, 0.5, 0.1092], ["Ga", 0.6667, 0.8333, 0.1092], ["Ga", 0.5, 0.0, 0.1092], ["Ga", 0.6667, 0.3333, 0.1092], ["Ga", 0.8333, 0.6667, 0.1092], ["Ga", 0.8333, 0.1667, 0.1092], ["N", 0.1667, 0.6667, 0.1226], ["N", 0.3333, 1.0, 0.1226], ["N", 0.1667, 0.1667, 0.1226], ["N", 0.3333, 0.5, 0.1226], ["N", 0.5, 0.8333, 0.1226], ["N", 0.5, 0.3333, 0.1226], ["N", 0.6667, 0.6667, 0.1226], ["N", 0.8333, 1.0, 0.1226], ["N", 0.6667, 0.1667, 0.1226], ["N", 0.8333, 0.5, 0.1226], ["N", 0.0, 0.8333, 0.1226], ["N", 1.0, 0.3333, 0.1226], ["Ga", 0.1667, 0.6667, 0.1638], ["Ga", 0.3333, 1.0, 0.1638], ["Ga", 0.1667, 0.1667, 0.1638], ["Ga", 0.3333, 0.5, 0.1638], ["Ga", 0.5, 0.8333, 0.1638], ["Ga", 0.5, 0.3333, 0.1638], ["Ga", 0.6667, 0.6667, 0.1638], ["Ga", 0.8333, 1.0, 0.1638], ["Ga", 0.6667, 0.1667, 0.1638], ["Ga", 0.8333, 0.5, 0.1638], ["Ga", 0.0, 0.8333, 0.1638], ["Ga", 1.0, 0.3333, 0.1638], ["N", 0.0, 0.5, 0.1772], ["N", 0.1667, 0.8333, 0.1772], ["N", 0.0, 0.0, 0.1772], ["N", 0.1667, 0.3333, 0.1772], ["N", 0.3333, 0.6667, 0.1772], ["N", 0.3333, 0.1667, 0.1772], ["N", 0.5, 0.5, 0.1772], ["N", 0.6667, 0.8333, 0.1772], ["N", 0.5, 0.0, 0.1772], ["N", 0.6667, 0.3333, 0.1772], ["N", 0.8333, 0.6667, 0.1772], ["N", 0.8333, 0.1667, 0.1772], ["Ga", 0.0, 0.5, 0.2184], ["Ga", 0.1667, 0.8333, 0.2184], ["Ga", 0.0, 0.0, 0.2184], ["Ga", 0.1667, 0.3333, 0.2184], ["Ga", 0.3333, 0.6667, 0.2184], ["Ga", 0.3333, 0.1667, 0.2184], ["Ga", 0.5, 0.5, 0.2184], ["Ga", 0.6667, 0.8333, 0.2184], ["Ga", 0.5, 0.0, 0.2184], ["Ga", 0.6667, 0.3333, 0.2184], ["Ga", 0.8333, 0.6667, 0.2184], ["Ga", 0.8333, 0.1667, 0.2184], ["N", 0.1667, 0.6667, 0.2318], ["N", 0.3333, 1.0, 0.2318], ["N", 0.1667, 0.1667, 0.2318], ["N", 0.3333, 0.5, 0.2318], ["N", 0.5, 0.8333, 0.2318], ["N", 0.5, 0.3333, 0.2318], ["N", 0.6667, 0.6667, 0.2318], ["N", 0.8333, 1.0, 0.2318], ["N", 0.6667, 0.1667, 0.2318], ["N", 0.8333, 0.5, 0.2318], ["N", 0.0, 0.8333, 0.2318], ["N", 1.0, 0.3333, 0.2318], ["H", 0.3333, 1.0, 0.2533], ["H", 0.1667, 0.1667, 0.2533], ["H", 0.3333, 0.5, 0.2533], ["H", 0.5, 0.8333, 0.2533], ["H", 0.6667, 0.6667, 0.2533], ["H", 0.6667, 0.1667, 0.2533], ["H", 0.8333, 0.5, 0.2533], ["H", 0.0, 0.8333, 0.2533], ["H", 1.0, 0.3333, 0.2533], ["N", 0.2682, 0.5473, 0.6774], ["O", 0.0281, 0.5235, 0.8717], ["Hf", 0.0247, 0.1665, 0.7677], ["O", 0.5057, 0.4764, 0.9599], ["O", 0.074, 0.1505, 0.858], ["Y", 0.3506, 0.8001, 0.7998], ["O", 0.5189, 0.7164, 0.7202], ["Y", 0.4699, 0.0568, 0.7104], ["O", 0.8092, 0.5494, 0.7584], ["N", 0.7181, 0.2933, 0.8119], ["O", 0.3652, 0.8521, 0.8473], ["O", 0.3537, 0.7183, 0.6283], ["O", 0.2065, 0.2931, 0.7827], ["O", 0.9253, 0.24, 0.6764], ["Hf", 0.8975, 0.5792, 0.7147], ["O", 0.3375, 0.6632, 0.9603], ["O", 0.6571, 0.8422, 0.6336], ["O", 0.9889, 0.99, 0.6282], ["N", 0.0392, 0.5212, 0.7261], ["O", 0.3403, 0.4986, 0.8584], ["Y", 0.3388, 0.1994, 0.7743], ["O", 0.8573, 0.1679, 0.9625], ["Y", 0.3606, 0.5064, 0.9342], ["O", 0.4834, 0.4655, 0.7581], ["N", 0.5626, 0.9953, 0.7965], ["Y", 0.8534, 0.0414, 0.6506], ["Hf", 0.8237, 0.4104, 0.8675], ["N", 0.2991, 0.6268, 0.7643], ["Y", 0.1033, 0.3641, 0.8738], ["Y", 0.0663, 0.5228, 0.7722], ["N", 0.916, 0.9328, 0.9092], ["Y", 0.3152, 0.4689, 0.812], ["O", 0.2135, 0.9161, 0.9103], ["O", 0.1886, 0.3546, 0.9625], ["O", 0.8148, 0.6696, 0.6274], ["Hf", 0.4758, 0.2986, 0.6501], ["O", 0.0872, 0.423, 0.8178], ["Y", 0.3853, 0.9596, 0.6466], ["O", 0.5598, 0.267, 0.7627], ["O", 0.7094, 0.8529, 0.8549], ["Y", 0.8854, 0.2772, 0.7197], ["Y", 0.476, 0.7355, 0.8671], ["Y", 0.1623, 0.7541, 0.8765], ["O", 0.6661, 0.1026, 0.7317], ["O", 0.7172, 0.351, 0.9026], ["Y", 0.0366, 0.175, 0.9389], ["Y", 0.147, 0.6292, 0.653], ["O", 0.0857, 0.8961, 0.8583], ["Hf", 0.0085, 0.8279, 0.9338], ["Hf", 0.6674, 0.1673, 0.7724], ["O", 0.9764, 0.4734, 0.6283], ["N", 0.5908, 0.6244, 0.9028], ["Y", 0.7896, 0.3232, 0.655], ["Y", 0.8464, 0.751, 0.8653], ["Y", 0.6647, 0.449, 0.7963], ["Y", 0.7157, 0.1801, 0.933], ["O", 0.6526, 0.8279, 0.9622], ["Y", 0.7072, 0.8708, 0.8072], ["Y", 0.9491, 0.7698, 0.7742], ["Y", 0.4726, 0.6414, 0.6546], ["Y", 0.9652, 0.8068, 0.653], ["Y", 0.4831, 0.0926, 0.8343], ["O", 0.4622, 0.3796, 0.8173], ["Y", 0.5514, 0.3891, 0.7202], ["N", 0.892, 0.2616, 0.7694], ["O", 0.335, 0.1392, 0.7281], ["Y", 0.8407, 0.0566, 0.8776], ["O", 0.0491, 0.1858, 0.7255], ["O", 0.0538, 0.0054, 0.9618], ["O", 0.1606, 0.8251, 0.63], ["N", 0.0798, 0.0135, 0.7681], ["O", 0.7281, 0.5189, 0.8504], ["O", 0.1545, 0.8053, 0.961], ["Hf", 0.4964, 0.6509, 0.761], ["N", 0.4865, 0.6922, 0.8081], ["O", 0.3962, 0.3482, 0.6839], ["O", 0.3398, 0.1369, 0.6279], ["O", 0.6942, 0.3372, 0.9601], ["O", 0.9159, 0.0876, 0.8074], ["O", 0.9606, 0.7897, 0.7272], ["O", 0.9061, 0.9312, 0.6854], ["O", 0.8797, 0.8092, 0.8163], ["O", 0.6517, 0.9526, 0.9071], ["O", 0.7176, 0.7889, 0.7639], ["O", 0.3183, 0.7049, 0.9003], ["Y", 0.4964, 0.4208, 0.8636], ["O", 0.7581, 0.3754, 0.7035], ["Y", 0.2012, 0.0912, 0.8867], ["Y", 0.1052, 0.015, 0.721], ["N", 0.842, 0.2407, 0.8573], ["O", 0.4752, 0.4802, 0.6294], ["O", 0.7, 0.5927, 0.7018], ["O", 0.7738, 0.1551, 0.6264], ["O", 0.5147, 0.0222, 0.9585], ["Y", 0.1746, 0.3262, 0.6754], ["Hf", 0.7069, 0.818, 0.9245], ["Hf", 0.8932, 0.2606, 0.816], ["O", 0.2285, 0.3013, 0.9069], ["O", 0.6526, 0.3563, 0.6267], ["O", 0.977, 0.638, 0.6766], ["O", 0.9353, 0.2362, 0.9082], ["N", 0.3229, 0.8609, 0.6874], ["N", 0.8378, 0.6913, 0.9566], ["Y", 0.3427, 0.8394, 0.9372], ["O", 0.112, 0.7257, 0.7883], ["Y", 0.0821, 0.0155, 0.8218], ["O", 0.3084, 0.063, 0.8099], ["Y", 0.751, 0.7902, 0.7172], ["Y", 0.6913, 0.5023, 0.933], ["Y", 0.2825, 0.6668, 0.7153], ["O", 0.9389, 0.6855, 0.9005], ["N", 0.531, 0.1669, 0.6701], ["O", 0.4111, 0.1971, 0.8682], ["O", 0.1497, 0.3047, 0.6316]]}, "definitions": "The barrier for holes is the channel's valence edge less the insulator's, and that for electrons is the insulator's conduction edge less the channel's. By our own rule, the glass's valence edge passes over one filled level for every 20 anions, which in oxides usually puts it 0.2 to 0.7 eV under the highest, and with nitrogen can put it further. Its conduction edge passes over up to as many empty levels that are spread over fewer than ten atoms.", "run_times": ["r²SCAN and HSE06 on the channel's crystal (4 atoms): 11 s on 16 vCPUs (Intel Xeon).", "melt, quench and vibrations of the glass with PET-MAD, 6 runs (98 atoms): 1,075 to 2,296 s each on 4 vCPUs (AMD EPYC, Intel Xeon).", "r²SCAN relaxation of the glass in the DFT code, 6 runs (98 atoms): 139 to 633 s each on 16 vCPUs (Intel Xeon).", "levels of the glass in the DFT code, once with HSE06 and twice with dielectric-dependent PBE0, 6 runs (98 atoms): 383 to 895 s each on 16 vCPUs (Intel Xeon).", "melt and quench of the insulator on the channel with PET-MAD, 10 runs (282 atoms): 648 to 1,760 s each on 16 vCPUs (AMD EPYC, Intel Xeon).", "r²SCAN relaxation of the stack in the DFT code, 10 runs (372 atoms): 588 to 2,062 s each on 16 vCPUs (Intel Xeon)."]}